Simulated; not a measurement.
{"subject": "Segregation of P in place of Si to the coincidence interface of tetragonal MoSi2(110) with Ti(0001)", "series": ["Guests in place of Si at the coincidence interface of tetragonal MoSi2(110) with Ti(0001), in which the guest changes", "P in place of Si at the interfaces of MoSi2 (C11b), in which the other material or the faces that meet changes"], "method": "Plane-wave PAW r²SCAN, at a cutoff of 450 eV, with no spin–orbit coupling, zero-point energy or entropy. The periodic cell has 108 sites and one guest for every 0.71 nm² of the interface, 9.0 Å from its images. Its size is fixed, and its second interface, whose atoms are held, is 13.5 Å away across the MoSi2. The learned potential PET-MAD proposed forms at the interface from 62 starts. r²SCAN relaxed 7 of those forms, mostly the likeliest to be lowest. The perfect crystal, in a cell of 81 sites, was searched likewise. Throughout, the perfect crystal included, the guest replaces one Si atom. It may prefer another sort of site, which isn't compared here. A guest beside a vacancy wasn't tried, and a large one may lie lower there. Nor was it tried on the sites of the Ti or inside that, where it may lie lower. Relaxations ran to 0.015 eV/Å, looser than the program's default, on 6 k-points with a Gaussian smearing of 0.25 eV. Each energy is a single point on 35 k-points, at a smearing of 0.15 eV, with a search for lower electronic states, extrapolated to no smearing. In those the program solves a few k-points and interpolates to the rest, which isn't its default, and the search's trials take a coarser mesh. The other cells' meshes are about as dense. The other methods are such single points on r²SCAN's lowest structures, scaled to their own volume of MoSi2: PBEsol (330 eV, lengths × 0.9978) and RPBE (330 eV, lengths × 1.0101). Neighbours are an element's atoms up to 1.25 times as far as its nearest. A Bader charge is left out where the program warned that the basins are ill-defined. A segregation energy is a form's energy less that of the guest's lowest form in the perfect crystal, so a negative one means that the interface binds it. The perfect crystal's lowest form was also relaxed in r²SCAN in a cell of 432 sites. That changes its lowest energy by -0.05 eV in r²SCAN, -0.05 eV in PBEsol and -0.05 eV in RPBE, and the segregation energies count from there. Whether the guest would dissolve or precipitate isn't tested.", "known_errors": "In our tests on 6 cases at interfaces, twice the area moved the lowest segregation energy by 0.04 eV on average (8% of the mean size, and at most 0.11 eV), and the change in the work of separation by 0.07 eV on average (8% of the mean size, and at most 0.18 eV). Harder searches on other potentials found a form over 0.05 eV lower, in the bulk or at the interface, in none of 20 random cases, and on the faces in 4 of 20. None of those tests had a compound wire or SiO2. In MoSi2 and WSi2 a defect's energy can converge slowly with the cell's size. So a weak binding's sign may differ at a lower coverage. ", "lab_check": "Too few measurements could be compared to pass or fail our segregation energies at interfaces. Against the only one, a loosely measured enthalpy at Al's interface with Al₂O₃, r²SCAN bound the guest too weakly, by 57% of the measured size.", "clean_interface": {"method": "r²SCAN", "surface_cells_of_wire_and_partner": [4, 9], "angle_between_their_shortest_lattice_vectors_deg": 0.1, "wire_strain_percent": 0, "partner_principal_strains_percent": [2.8, 2.5], "wire_thickness_A": 13.5, "partner_thickness_A": 9.2, "wire_atoms_in_a_full_layer": 12, "wire_atoms_added_at_the_interface": 0, "wires_outer_layers": [{"atoms": 12, "spacing_from_the_partners_first_layer_A": 2.31}], "pairs_across_the_interface": {"Mo-Ti": {"shortest_A": 2.55, "within_3.77_A": {"pairs_per_nm2": 26.8, "mean_A": 3.3}}, "Si-Ti": {"shortest_A": 2.43, "within_3.25_A": {"pairs_per_nm2": 24.0, "mean_A": 2.73}}}, "work_of_separation_J_m2": 3.98, "work_of_parting_one_layer_within_the_wire_J_m2": 3.75, "found_by": "learned potentials' searches over translations and the number of the wire's formula units, with the lowest forms relaxed in r²SCAN. The orientation and termination were chosen, and the interface was kept sharp."}, "doubts": ["Some of these results are doubtful; see the notes after them."], "in_the_perfect_crystal": [{"form": "in place of Si", "r²SCAN": {"site_without_the_guest": {"neighbours": "9 Si at a mean 2.88 Å and 5 Mo at a mean 2.60 Å", "Voronoi_volume_A3": 13.4}, "guest_to_neighbours_A": {"Mo": [2.56, 2.56, 2.56, 2.56, 2.63], "Si": [2.59, 2.67, 2.67, 2.67, 2.67, 3.22, 3.22, 3.22, 3.22]}, "guest_Voronoi_volume_A3": 13.4, "largest_move_of_the_host_A": 0.05, "guest_Bader_charge_e": -0.76}}], "at_the_interface": [{"form": "in place of Si, 1.4 Å from the plane (the tightest site)", "such_places_per_nm2": 1.41, "r²SCAN": {"site_without_the_guest": {"neighbours": "4 Mo at a mean 2.57 Å, 6 Si at a mean 2.69 Å and 1 Ti at a mean 2.43 Å", "Voronoi_volume_A3": 12.7}, "guest_to_neighbours_A": {"Ti": [2.35], "Mo": [2.39, 2.57, 2.61, 2.61], "Si": [2.46, 2.6, 2.6, 2.63, 3.04, 3.04]}, "guest_Voronoi_volume_A3": 12.6, "largest_move_of_the_host_A": 0.06, "segregation_energy_eV": -0.84}}, {"form": "in place of Si, 1.4 Å from the plane", "such_places_per_nm2": 1.41, "r²SCAN": {"site_without_the_guest": {"neighbours": "4 Mo at a mean 2.56 Å, 6 Si at a mean 2.70 Å and 1 Ti at a mean 2.44 Å", "Voronoi_volume_A3": 12.7}, "guest_to_neighbours_A": {"Ti": [2.35], "Mo": [2.4, 2.58, 2.58, 2.58], "Si": [2.46, 2.62, 2.62, 2.63, 3.05, 3.05]}, "guest_Voronoi_volume_A3": 12.7, "largest_move_of_the_host_A": 0.06, "segregation_energy_eV": -0.82}}, {"form": "in place of Si, 1.0 Å from the plane", "such_places_per_nm2": 2.82, "r²SCAN": {"site_without_the_guest": {"neighbours": "4 Si at a mean 2.65 Å, 4 Mo at a mean 2.64 Å and 3 Ti at a mean 2.84 Å", "Voronoi_volume_A3": 14.1}, "guest_to_neighbours_A": {"Mo": [2.5, 2.59, 2.65, 2.74], "Ti": [2.56, 2.57], "Si": [2.56, 2.66, 2.78, 2.79]}, "guest_Voronoi_volume_A3": 14.0, "largest_move_of_the_host_A": 0.11, "segregation_energy_eV": -0.56}}, {"form": "in place of Si, 1.1 Å from the plane", "such_places_per_nm2": 1.41, "r²SCAN": {"site_without_the_guest": {"neighbours": "4 Mo at a mean 2.64 Å, 4 Si at a mean 2.67 Å and 3 Ti at a mean 2.84 Å", "Voronoi_volume_A3": 14.2}, "guest_to_neighbours_A": {"Mo": [2.54, 2.55, 2.68, 2.7], "Ti": [2.56, 2.56], "Si": [2.6, 2.76, 2.76, 2.77]}, "guest_Voronoi_volume_A3": 14.1, "largest_move_of_the_host_A": 0.07, "segregation_energy_eV": -0.52}}, {"form": "in place of Si, 1.1 Å from the plane (the roomiest site)", "such_places_per_nm2": 1.41, "r²SCAN": {"site_without_the_guest": {"neighbours": "4 Mo at a mean 2.63 Å, 4 Si at a mean 2.67 Å and 3 Ti at a mean 2.87 Å", "Voronoi_volume_A3": 14.2}, "guest_to_neighbours_A": {"Mo": [2.54, 2.54, 2.66, 2.7], "Ti": [2.59, 2.59], "Si": [2.61, 2.76, 2.76, 2.76]}, "guest_Voronoi_volume_A3": 14.1, "largest_move_of_the_host_A": 0.07, "segregation_energy_eV": -0.51}}, {"form": "in place of Si, 1.0 Å from the plane", "such_places_per_nm2": 2.82, "r²SCAN": {"site_without_the_guest": {"neighbours": "4 Mo at a mean 2.64 Å, 4 Si at a mean 2.65 Å and 3 Ti at a mean 2.86 Å", "Voronoi_volume_A3": 14.2}, "guest_to_neighbours_A": {"Mo": [2.5, 2.59, 2.64, 2.74], "Ti": [2.58, 2.59], "Si": [2.59, 2.66, 2.78, 2.8]}, "guest_Voronoi_volume_A3": 14.1, "largest_move_of_the_host_A": 0.1, "segregation_energy_eV": -0.5}}], "lowest_form": {"segregation_energy_eV": {"r²SCAN": -0.84, "PBEsol": -0.79, "RPBE": -0.77}, "agreement": "The methods agree on the sign. In r²SCAN, PBEsol and RPBE the interface binds the guest. They span 0.07 eV, or 8% of the largest."}, "cohesion": {"method": "The cell is parted between its two materials by 13 Å of vacuum, with a dipole correction, and relaxed. The change in the work of separation is the guest's energy on the faces less that in its lowest form at the interface (Rice and Wang's measure), so a positive one strengthens it and a negative one embrittles it. This is ideal brittle parting, with no plasticity, and it matters only as far as the guest gathers there. r²SCAN relaxed 3 of the potential's forms on the faces. The two materials stay joined at the cell's second interface.", "lab_check": "This sort missed its lab check, of the sign of a guest's effect on adhesion. With the guest in the lowest form that counted on either face, r²SCAN (in some cases r²SCAN+rVV10) had the right sign in 12 of 13 cases where it lowers a measured adhesion, and in 6 of 11 where it raises one (3 of 11 before we found values on oxides' faces unsound, and stopped counting them). With the guest kept on the wire's face those were 9 of 13 and 9 of 11. Most of the measurements are loose, and a bare face can be far more reactive than a real one.", "doubts": ["Some of these results are doubtful; see the notes after them."], "with_the_guest_on_the_face_of_the_wire": {"form": "in place of Si, in the outermost plane of the face of MoSi2", "r²SCAN": {"site_without_the_guest": {"neighbours": "4 Si at a mean 2.61 Å and 4 Mo at a mean 2.61 Å"}, "guest_to_neighbours_A": {"Mo": [2.52, 2.52, 2.55, 2.64], "Si": [2.57, 2.66, 2.73, 2.73, 3.19, 3.19]}, "largest_move_of_the_host_A": 0.09, "guest_Bader_charge_e": -0.74, "change_in_work_function_eV": 0.05, "segregation_energy_eV": -0.38}, "change_in_work_of_separation_eV_per_guest": {"r²SCAN": 0.46, "PBEsol": 0.44, "RPBE": 0.35}, "at_this_coverage": {"r²SCAN": {"J_m2": 0.1, "percent_of_the_clean_work": 2.6}}, "agreement": "The methods agree on the sign. In r²SCAN, PBEsol and RPBE it raises the work of this parting, which isn't the easiest. They span 0.11 eV, or 24% of the largest."}, "with_the_guest_on_the_face_of_the_other_material": {"form": "1.5 Å beyond the outermost plane of the face of Ti, with one Si site left empty on the other face", "r²SCAN": {"site_without_the_guest": {"neighbours": "4 Si at a mean 2.61 Å and 4 Mo at a mean 2.61 Å"}, "guest_to_neighbours_A": {"Ti": [2.37, 2.38, 2.67, 2.75]}, "largest_move_of_the_host_A": 0.37, "change_in_work_function_eV": 0.45, "segregation_energy_eV": -1.32}, "change_in_work_of_separation_eV_per_guest": {"r²SCAN": -0.49, "PBEsol": -0.03, "RPBE": -0.52}, "at_this_coverage": {"r²SCAN": {"J_m2": -0.11, "percent_of_the_clean_work": -2.8}}, "agreement": "In r²SCAN and RPBE it lowers the work of separation of the interface. In PBEsol the value is within 0.05 eV of zero. They span 0.49 eV, or 94% of the largest."}, "notes_on_the_results": {"doubts": ["In r²SCAN, PBEsol and RPBE, on the faces, the cell without the guest is magnetic, and the guest can change its moments.", "The clean MoSi2 parts more easily within itself, so this isn't where the joint would break, and its own atoms may also gain by staying on the other face."]}}, "structure": {"about": "The lowest form at the interface, relaxed in r²SCAN, in Å, from the guest outwards. The interface is normal to z.", "cell": [[9.035, 0.0, 0.0], [4.496, 7.837, 0.0], [-0.394, -0.228, 22.774]], "atoms": "P 0.00 0.00 0.00; Ti 0.02 0.01 2.35; Mo 1.14 0.66 -2.00; Si -1.14 -0.66 -2.07; Mo -2.22 -1.29 0.17; Si 0.00 -2.57 0.38; Si -2.23 1.28 0.38; Mo 2.26 -1.29 0.18; Mo 0.00 2.60 0.18; Si 2.25 1.31 0.37; Si 1.15 -1.98 -2.01; Si -1.14 1.98 -2.01; Ti 1.56 2.60 2.57; Ti 3.03 0.06 2.57; Ti 1.46 -2.65 2.57; Ti -1.57 2.59 2.57; Mo -1.11 -3.26 -1.99; Mo -3.38 0.66 -1.99; Ti -1.43 -2.63 2.62; Ti -3.00 0.07 2.62; Si 3.39 -0.64 -1.99; Si 1.13 3.26 -1.99; Si 0.02 0.01 -4.28; Si 3.41 1.97 -1.92; Si -3.35 -1.94 -2.08; Si -2.28 -3.85 0.40; Si -4.47 -0.06 0.40; Si 0.00 -2.62 -4.26; Si -2.27 1.31 -4.26; Mo 2.27 -1.30 -4.27; Mo 0.00 2.61 -4.27; Si 2.27 1.31 -4.27; Mo -2.25 -1.30 -4.29; Ti 1.46 -0.82 4.78; Ti 0.01 1.68 4.78; Ti -1.45 -0.84 4.83; Si -4.48 -2.59 -0.04; Mo 4.53 2.62 0.30; Ti -4.49 -2.60 2.39; Ti 4.52 2.62 2.85; Ti 2.97 1.72 4.91; Ti -0.01 -3.47 4.91; Ti -3.02 1.72 4.91; Si 4.54 0.02 -4.26; Si 2.27 3.93 -4.26; Mo 1.14 0.66 -6.51; Ti -3.02 -3.48 4.80; Ti -4.52 -0.89 4.80; Si -1.13 -0.66 -6.53; Mo 4.52 2.62 -4.25; Si -4.52 -2.62 -4.29; Si 5.63 3.26 -1.92; Mo -5.65 -3.27 -2.05; Si 1.16 -1.95 -6.55; Si -1.12 1.98 -6.55; Ti -0.04 -0.02 7.13; Mo -1.11 -3.26 -6.52; Mo -3.38 0.66 -6.52; Si 3.39 -0.66 -6.55; Si 1.11 3.27 -6.55; Si -3.38 -1.95 -6.54; Si 3.41 1.98 -6.51; Ti 1.51 -2.58 7.06; Ti -1.49 2.60 7.06; Si -6.68 -3.87 0.37; Ti -1.51 -2.54 7.18; Ti -2.96 -0.04 7.18; Ti 3.03 0.02 7.17; Ti 1.52 2.62 7.17; Ti -5.97 -3.45 4.75; Si 0.04 0.03 -8.73; Ti -4.47 -2.58 7.07; Ti 4.47 2.59 7.22; Si 6.78 3.93 -4.29; Si 2.24 1.30 -8.73; Mo -2.27 -1.31 -8.76; Si 0.02 -2.61 -8.81; Si -2.25 1.32 -8.81; Mo 2.27 -1.30 -8.81; Mo 0.00 2.62 -8.81; Si 5.64 3.27 -6.52; Mo -5.63 -3.26 -6.54; Ti 1.50 -0.92 9.35; Ti -0.06 1.76 9.35; Ti -1.51 -0.87 9.57; Si 4.53 0.00 -8.82; Si 2.25 3.93 -8.82; Ti 0.07 -3.46 9.40; Ti -2.97 1.79 9.40; Ti 2.99 1.73 9.56; Mo 4.54 2.63 -8.76; Si -4.52 -2.61 -8.89; Ti -3.05 -3.46 9.41; Ti -4.52 -0.92 9.41; Si -1.10 -0.63 -10.77; Mo 1.14 0.66 -10.98; Si 1.09 -1.89 -11.19; Si -1.10 1.89 -11.19; Si 3.38 1.96 -10.77; Ti -6.02 -3.48 9.11; Mo -1.11 -3.26 -11.00; Mo -3.39 0.66 -11.00; Si 3.37 -0.59 -11.19; Si 1.16 3.22 -11.19; Si -3.31 -1.91 -11.17; Si 6.79 3.93 -8.89; Mo -5.63 -3.26 -11.11; Si 5.59 3.24 -11.17"}, "notes_on_the_results": {"doubts": ["Some forms at the interface were set aside, since their host stayed below the clean cell's energy without the guest. So that cell isn't its own lowest form.", "A form at the interface that relaxed about 0.9 eV lower isn't counted, since in it the host took a lower form of its own, whose gain isn't in that figure."]}, "run_times": ["relaxations with the learned potential PET-MAD, which propose the guest's sites, 3 runs (81 to 108 atoms): 51 to 134 s each on 16 vCPUs (AMD EPYC, Intel Xeon).", "r²SCAN relaxation, 13 runs (81 to 108 atoms): 46 to 985 s each on 8 vCPUs (AMD EPYC, Intel Xeon).", "r²SCAN single point, with a search for lower electronic states, in the DFT code, 11 runs (81 to 108 atoms): 222 to 2,574 s each on 8 vCPUs (AMD EPYC, Intel Xeon).", "PBEsol stresses of the perfect crystal, for its lattice, in the DFT code (3 atoms): 20 s on 16 vCPUs (AMD EPYC).", "PBEsol single point, with a search for lower electronic states, in the DFT code, 6 runs (81 to 108 atoms): 78 to 911 s each on 8 vCPUs (AMD EPYC, Intel Xeon).", "RPBE stresses of the perfect crystal, for its lattice, in the DFT code (3 atoms): 19 s on 16 vCPUs (AMD EPYC).", "RPBE single point, with a search for lower electronic states, in the DFT code, 6 runs (81 to 108 atoms): 88 to 357 s each on 8 vCPUs (AMD EPYC, Intel Xeon).", "r²SCAN relaxation, in which at least one calculation stopped for want of memory, 5 runs: 247 to 1,375 s each on 8 vCPUs (AMD EPYC, Intel Xeon).", "r²SCAN relaxation (108 atoms): 30 s on one H200.", "r²SCAN relaxation, 4 runs (108 atoms): 469 to 2,037 s each on 16 vCPUs (AMD EPYC, Intel Xeon).", "r²SCAN single point, with a search for lower electronic states, in the DFT code (108 atoms): 89 s on one H200.", "r²SCAN single point, with a search for lower electronic states, in the DFT code, 4 runs (108 to 432 atoms): 49 to 101 s each on one H100.", "PBEsol single point, with a search for lower electronic states, in the DFT code, 2 runs (108 atoms): 788 to 1,208 s each on 16 vCPUs (AMD EPYC).", "PBEsol single point, with a search for lower electronic states, in the DFT code (108 atoms): 39 s on one H200.", "RPBE single point, with a search for lower electronic states, in the DFT code, 2 runs (108 atoms): 1,324 to 1,380 s each on 16 vCPUs (Intel Xeon).", "RPBE single point, with a search for lower electronic states, in the DFT code (108 atoms): 40 s on one H200.", "rev-vdW-DF2 stresses of the perfect crystal, for its lattice, in the DFT code (3 atoms): 36 s on 16 vCPUs (Intel Xeon).", "rev-vdW-DF2 single point, with a search for lower electronic states, in the DFT code, 2 runs (81 atoms): 104 to 112 s each on 8 vCPUs (AMD EPYC).", "r²SCAN relaxation (432 atoms): 14 s on one H100.", "PBEsol single point, with a search for lower electronic states, in the DFT code, 2 runs (432 atoms): 20 to 35 s each on one H100.", "RPBE single point, with a search for lower electronic states, in the DFT code, 2 runs (432 atoms): 21 to 32 s each on one H100.", "rev-vdW-DF2 single point, with a search for lower electronic states, in the DFT code, 2 runs (432 atoms): 22 to 34 s each on one H100."]}